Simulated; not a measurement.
{"formula": "NiAl5", "space_group": "I4/mcm", "property": "electric field gradients and quadrupole couplings", "method": {"name": "r²SCAN", "program": "our DFT code", "known_error": "In our tests on 74 crystals, 83 quadrupole couplings of various elements lay typically 10% from the measured ones, and within 25% four times in five, though small ones can be far off."}, "notes": ["The gradients are for atoms at rest. Vzz is the tensor's principal value of largest size. A coupling is the size of eQVzz/h, for the isotope's tabulated quadrupole moment Q (Stone, IAEA, INDC(NDS)-0833, 2021). A site's number counts its element's sites in the structure's order.", "The gradient at Ni is less sure than the known error says. In our repeats of gradients over 0.3 × 10²¹ V/m² that passed our other checks, our DFT code's and VASP's sizes differed by over a quarter at 17 of 48 sites of Ni and 12 of 44 of Ir, against 4% of all others."], "caution": "Some of these results are doubtful; see the notes after them.", "values": {"sites": {"Ni": {"Vzz_1e21_V_per_m2": 0.89, "asymmetry": 0.0, "isotope": "61Ni", "quadrupole_coupling_size_MHz": 3.47, "highest_NQR_line_MHz": 1.73}, "Al1": {"Vzz_1e21_V_per_m2": -2.78, "asymmetry": 0.0, "Vzz_axis": "along c (towards a neighbouring Ni)", "isotope": "27Al", "quadrupole_coupling_size_MHz": 9.87, "highest_NQR_line_MHz": 2.96}, "Al2": {"Vzz_1e21_V_per_m2": 0.7, "asymmetry": 0.15, "Vzz_axis": "at 84° to its shortest bond (to Ni)", "isotope": "27Al", "quadrupole_coupling_size_MHz": 2.48, "highest_NQR_line_MHz": 0.74}}}, "structure": {"cell": {"a": 6.165, "c": 9.772}, "sites": [["Ni", "4a", 0, 0, 0.25], ["Al", "4c", 0, 0, 0], ["Al", "16l", 0.1544, 0.6544, 0.144]], "relaxed_in": "r²SCAN", "starting_structure": "a calculated one from the Alexandria database"}, "ground_state": {"method": "r²SCAN", "program": "our DFT code", "energy_above_hull_meV_per_atom": 26, "magnetic_order": "none"}, "notes_on_the_results": {"notes": ["By Löwdin's projections, Al1's p orbital along the axis of Vzz holds 0.85 electrons, and the two across it 0.69 each on average; Al2's p orbital along the axis of Vzz holds 0.67 electrons, and the two across it 0.74 each on average. These counts move charge from anions to cations, so they compare only between sites with like neighbours, and to about 0.03 electron. In our tests an imbalance of under 0.2 electron followed the gradient poorly.", "At Ni, a coarser mesh of k-points may change the gradient by up to a quarter, or by 0.04 × 10²¹ V/m² where it is small."]}, "run_times": {"this_property": ["Our DFT code, r²SCAN single point with electric field gradients (12 atoms, 1,024 k-points): 6 s on 16 vCPUs (AMD EPYC).", "Our DFT code, r²SCAN single point with electric field gradients (12 atoms, 8×8×8 k-mesh): 10 s on 4 vCPUs (AMD EPYC).", "Our DFT code, r²SCAN single point (12 atoms, 8×8×8 k-mesh): 15 s on 4 vCPUs (AMD EPYC).", "Together these used 3.3 vCPU-minutes."]}}